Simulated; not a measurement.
{"formula": "Ni3SnSe2S2", "space_group": "C2", "property": "band gap", "method": {"name": "HSE06, without phonons or spin–orbit coupling", "program": "dft", "known_error": "In our tests on 44 magnetic insulators of 3d metals, HSE06 missed the measured gap, mostly an edge of absorption, by 0.7 eV on average, and was usually too wide."}, "notes": ["Whether the gap is direct is judged in the zone of the magnetic cell, which is twice as large as the crystal's primitive cell and folds its bands.", "HSE06 can open a false gap in a magnetic chalcogenide, pnictide or intermetallic compound of V, Cr, Fe, Co or Ni that is really a metal, or make a real gap far too wide: in one of our tests three times the measured one.", "HSE06 with spin–orbit coupling isn't set up here for magnets.", "Spin–orbit coupling, which is left out, may change this gap.", "The remaining notes are on the crystal's structure and ground state.", "Without a U, r²SCAN can turn an insulating sulfide or selenide with moments into a metal, as r²SCAN did GaV₄S₈ in our tests, though most such metals had no gap in HSE06 either.", "r²SCAN can give a metal moments that are too large, or that the real one lacks, and can choose the wrong order."], "caution": "The crystal's structure or ground state is in some doubt; see the notes after the results.", "structure": {"cell": {"a": 12.119, "b": 5.326, "c": 5.614, "beta": 119.75}, "sites": [["Ni", "2a", 0, 0, 0], ["Ni", "4c", 0.2335, 0.4208, 0.2124], ["Sn", "2b", 0, 0.4384, 0.5], ["Se", "4c", 0.1361, 0.7161, 0.3598], ["S", "4c", 0.1357, 0.1453, 0.881]], "relaxed_in": "r²SCAN", "starting_structure": "a calculated one from the Open Quantum Materials Database"}, "values": {"band_gap_eV": 0.21, "gap_type": "direct", "least_direct_gap_eV": 0.21, "band_gap_with_spin_orbit_eV": null}, "ground_state": {"method": "r²SCAN", "program": "dft", "energy_above_hull_meV_per_atom": 109, "band_gap_eV": 0.0, "band_gap_with_spin_orbit_eV": 0.0, "magnetic_order": "antiferromagnetic"}, "notes_on_the_results": {"notes": ["The remaining notes are on the crystal's structure and ground state.", "In its magnetic order, a distortion strains the crystal by up to 0.6% and shifts atoms by up to 0.01 Å, which is averaged out in the structure that is given."]}, "run_times": {"this_property": ["HSE06 single point with band energies, 3 runs (16 atoms, 48 k-points, spin-polarised): from 1.9 min to 2.6 min (both of those: bands at 9 k-points) on 32 vCPUs (AMD EPYC), summing to 6.7 min.", "PBEsol+U single point, 2 runs (16 atoms, 8 k-points, spin-polarised): 10 to 13 s each on 4 vCPUs (AMD EPYC).", "PBEsol+U search for the lowest filling of the orbitals (16 atoms, 8 k-points, spin-polarised, light settings): 3.5 min on 4 vCPUs (AMD EPYC).", "Together these used 3.8 vCPU-hours."]}}